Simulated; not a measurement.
{"formula": "Li4MnVW2O12", "space_group": "P1", "property": "relaxed structure and formation energy", "method": {"name": "r²SCAN+U (U = 1.7 eV on Mn, 1 eV on V and 3 eV on W)", "program": "dft", "known_error": "On oxides and halides with a U in our tests, it missed measured formation enthalpies by 0.03 eV per atom and volumes by 1% on average. Its competing phases and elements may have used any of our builds. Put on one zero, their energies agreed within 0.13 meV per atom in nine of ten, but about one magnetic run in fifty ended in another state."}, "notes": ["A learned potential took the relaxation's first steps, and DFT finished it. No distortion of lower symmetry was looked for, except any that an order of spins or orbitals brings, so the crystal may be unstable against one.", "The values with spin–orbit coupling rest on a further run, with no atom moved and the spins started along c. All the others leave it out.", "The hull is built from a list of measured and predicted phases of these elements, in the same method. Most of those were relaxed by a learned potential and then loosely by DFT, which in a few left the potential's cell as it was.", "The energies of the metals with a U, and of O₂, F₂ and Cl₂, each have a shift that is fitted to measured formation enthalpies.", "A label such as Li1 counts that element's sites, in the structure's order.", "The formation energy is relative to bcc Li, Mn's fitted energy, V's fitted energy, W's fitted energy and O₂'s fitted energy.", "Our list of phases has no other structure of this formula, so none was compared.", "The relaxed crystal is itself among the listed phases, one from the Materials Project.", "The formation energy isn't corrected for spin–orbit coupling.", "In our tests on oxides, the gap in r²SCAN with a U missed measured ones by 0.5 eV on average, and was about as often too wide as too narrow.", "r²SCAN+U can choose the wrong magnetic order, or give one to a crystal that really has none."], "caution": "Some of these results are doubtful; see the notes after them.", "values": {"formation_energy_eV_per_atom": -2.292, "energy_above_hull_meV_per_atom": 41, "band_gap_eV": 1.04, "density_g_per_cm3": 5.78, "volume_Å3_per_atom": 9.96, "magnetic_order": "antiferromagnetic", "kind_of_order_is_decided_in_this_method": true, "net_moment_μB_per_formula_unit": 0.0, "band_gap_with_spin_orbit_eV": 1.03, "dimensions_of_bonding": 3, "is_polar": true, "nearest_neighbours_Å": {"V–O": 1.68, "W–O": 1.78, "Mn–O": 1.91, "Li–O": 1.97}, "neighbours": {"Li1": "6 O (3 at 1.97 to 2.03 and 3 at 2.33 to 2.41 Å) [LiO₆ octahedron, uneven bonds, angles 67 to 119°]", "Li2": "6 O at 1.98 to 2.30 Å [LiO₆ octahedron, uneven bonds, angles 72 to 112°]", "Li3": "6 O at 2.01 to 2.21 Å [LiO₆ octahedron, angles 76 to 111°]", "Li4": "6 O (5 at 2.01 to 2.14 and 1 at 2.44 Å) [LiO₆ octahedron, uneven bonds, angles 71 to 111°]", "Mn": "6 O at 1.91 to 2.22 Å [MnO₆ octahedron, uneven bonds, angles 83 to 97°]", "V": "6 O (3 at 1.68 to 1.73 and 3 at 2.05 to 2.30 Å) [VO₆ octahedron, uneven bonds, angles 76 to 104°]", "W1": "6 O (5 at 1.78 to 1.93 and 1 at 2.28 Å) [WO₆ octahedron, uneven bonds, angles 79 to 100°]", "W2": "6 O (4 at 1.81 to 1.87 and 2 at 2.18 to 2.19 Å) [WO₆ octahedron, uneven bonds, angles 79 to 102°]", "O1 and O9": "1 W at 1.78 to 1.81 Å, 2 Li (1 at 2.02 to 2.03 and 1 at 2.33 to 2.36 Å) and 1 V at 2.12 to 2.30 Å", "O2": "1 W at 1.82 Å, 1 V at 2.05 Å and 2 Li at 2.08 and 2.41 Å", "O3, O5, O8 and O11": "1 W at 1.88 to 1.93 Å, 1 Mn at 1.91 to 1.97 Å and 2 Li at 1.98 to 2.22 Å", "O4 and O12": "1 V at 1.68 to 1.70 Å, 2 Li (1 at 2.03 and 1 at 2.30 to 2.44 Å) and 1 W at 2.19 to 2.28 Å", "O6 and O7": "1 W at 1.83 to 1.87 Å, 2 Li at 1.97 to 2.13 Å and 1 Mn at 2.16 to 2.22 Å", "O10": "1 V at 1.73 Å, 2 Li at 2.00 and 2.14 Å and 1 W at 2.18 Å"}, "shortest_distances_of_other_pairs_Å": {"Li–Mn": 2.76, "Li–W": 2.89, "Li–V": 3.01, "Li–Li": 3.41, "Mn–W": 3.58, "V–W": 3.62}, "lowest_mixture_of_other_formulas": [{"formula": "Li3VO4", "space_group": "Pmn2_1", "share_of_atoms": 0.4, "formation_energy_eV_per_atom": -2.5, "structure_is_from": "the Materials Project"}, {"formula": "WO3", "space_group": "Pbcn", "share_of_atoms": 0.185, "formation_energy_eV_per_atom": -2.2, "structure_is_from": "the Materials Project"}, {"formula": "Li2W2O7", "space_group": "P-1", "share_of_atoms": 0.169, "formation_energy_eV_per_atom": -2.312, "structure_is_from": "the Materials Project"}, {"formula": "MnWO4", "space_group": "P2/c", "share_of_atoms": 0.139, "formation_energy_eV_per_atom": -2.255, "structure_is_from": "the Materials Project"}, {"formula": "Li5Mn7O16", "space_group": "Pnnm", "share_of_atoms": 0.108, "formation_energy_eV_per_atom": -2.078, "structure_is_from": "the Materials Project"}], "energy_above_that_mixture_meV_per_atom": 41}, "structure": {"cell": {"a": 4.98, "b": 5.307, "c": 7.566, "alpha": 95.08, "beta": 90.93, "gamma": 90.15}, "sites": [["Li", "1a", 0, 0, 0], ["Li", "1a", 0.0002, 0.9839, 0.5187], ["Li", "1a", 0.4981, 0.466, 0.5213], ["Li", "1a", 0.5179, 0.4566, 0.0049], ["Mn", "1a", 0.503, 0.0556, 0.7203], ["V", "1a", 0.9987, 0.5269, 0.252], ["W", "1a", 0.0193, 0.56, 0.7456], ["W", "1a", 0.492, 0.0228, 0.2204], ["O", "1a", 0.137, 0.58, 0.9694], ["O", "1a", 0.1793, 0.8755, 0.2773], ["O", "1a", 0.1979, 0.2653, 0.6532], ["O", "1a", 0.3033, 0.3914, 0.2847], ["O", "1a", 0.3038, 0.755, 0.6513], ["O", "1a", 0.3817, 0.0993, 0.9935], ["O", "1a", 0.634, 0.0926, 0.444], ["O", "1a", 0.7004, 0.3777, 0.7697], ["O", "1a", 0.6955, 0.7534, 0.1481], ["O", "1a", 0.8171, 0.2721, 0.1537], ["O", "1a", 0.8228, 0.8709, 0.7657], ["O", "1a", 0.8752, 0.5679, 0.4583]], "relaxed_in": "r²SCAN+U (U = 1.7 eV on Mn, 1 eV on V and 3 eV on W)", "before_relaxation": {"source": "a calculated one from the Materials Project", "space_group": "P1", "cell": {"a": 5.071, "b": 5.381, "c": 7.688, "alpha": 94.81, "beta": 90.86, "gamma": 90.18}, "sites": [["Li", "1a", 0, 0, 0], ["Li", "1a", 0.0009, 0.9831, 0.5195], ["Li", "1a", 0.498, 0.4629, 0.524], ["Li", "1a", 0.5149, 0.4609, 0.0049], ["Mn", "1a", 0.5036, 0.0523, 0.7234], ["V", "1a", 0.9986, 0.5309, 0.2523], ["W", "1a", 0.0174, 0.5566, 0.7448], ["W", "1a", 0.4949, 0.0289, 0.2235], ["O", "1a", 0.1326, 0.5737, 0.9722], ["O", "1a", 0.1827, 0.8688, 0.2798], ["O", "1a", 0.198, 0.2599, 0.656], ["O", "1a", 0.3019, 0.383, 0.2848], ["O", "1a", 0.3055, 0.7505, 0.6551], ["O", "1a", 0.3827, 0.0913, 0.9936], ["O", "1a", 0.6325, 0.0871, 0.4503], ["O", "1a", 0.6977, 0.374, 0.7723], ["O", "1a", 0.6994, 0.7523, 0.1539], ["O", "1a", 0.8126, 0.2701, 0.1586], ["O", "1a", 0.8236, 0.8684, 0.7688], ["O", "1a", 0.8798, 0.5651, 0.4627]]}}, "notes_on_the_results": {"notes": ["Through its 6 O, each Li shares faces with 0 to 1 Mn, 0 to 1 V and 0 to 1 W, edges with 0 to 2 Mn, 0 to 2 V and 0 to 3 W, and corners with 6 Li (Li–O–Li 111 to 126°), 0 to 2 Mn, 0 to 2 V and 0 to 3 W. Through its 6 O, Mn shares a face with 1 Li, edges with 3 Li, and corners with 3 Li and 6 W. Through its 6 O, V shares a face with 1 Li, edges with 3 Li, and corners with 3 Li and 6 W. Through its 6 O, W1 shares a face with 1 Li, edges with 3 Li, and corners with 3 Li, 4 Mn and 2 V. Through its 6 O, W2 shares a face with 1 Li, edges with 3 Li, and corners with 3 Li, 2 Mn and 4 V.", "Occupations of the d shells' natural orbitals, out of 1 for each spin, with U = 1.7 eV on Mn and 1 eV on V and 3 eV on W: Mn, majority 0.99 × 3, 0.97, 0.44 and minority 0.24, 0.14, 0.09, 0.07, 0.06; V, 0.37, 0.36, 0.29 × 2, 0.27 in both spins; W1, majority 0.40, 0.39, 0.36, 0.35, 0.34 and minority 0.39 × 2, 0.35, 0.34, 0.32; W2, 0.40, 0.38, 0.37, 0.35, 0.32 in both spins.", "The electrons with a U may settle in several states, and this is the lowest that a search found in this cell.", "Whether the band gap is direct is left open, since the calculated cell, of 40 atoms, is nearly 4 copies of a smaller one, whose bands it folds together."]}, "run_times": {"relaxation_and_ground_state": ["The learned potential PET-OMat, first guess at the structure, which DFT may not use (20 atoms): 10 s on 4 vCPUs (Intel Xeon).", "r²SCAN+U single point, 19 runs (spin-polarised): from 13 s (40 atoms, 12 k-points, light settings) to 2.2 min (40 atoms, 96 k-points) on 16 vCPUs (Intel Xeon), summing to 16 min.", "r²SCAN+U search for the lowest filling of the orbitals (20 atoms, 18 k-points, spin-polarised, light settings): 48 s on 4 vCPUs (Intel Xeon).", "r²SCAN+U search for the lowest filling of the orbitals (40 atoms, 9 k-points, spin-polarised, light settings): 21 s on 16 vCPUs (Intel Xeon).", "r²SCAN+U relaxation (20 atoms, 90 k-points, spin-polarised, 8 steps): 69 s on 16 vCPUs (Intel Xeon).", "r²SCAN+U single point with band energies, 3 runs (40 atoms, spin-polarised): from 12 s (16 k-points, bands at 11 k-points) to 2.5 min (96 k-points, bands at 76 k-points) on 16 vCPUs, summing to 4.4 min.", "r²SCAN+U+SOC single point with band energies (40 atoms, 16 k-points, bands at 11 k-points): 2.4 min on 16 vCPUs (Intel Xeon).", "Together these used 6.4 vCPU-hours."]}}